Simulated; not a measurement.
{"formula": "Y2RhGe", "space_group": "P2_1/m", "property": "electric field gradients and quadrupole couplings", "method": {"name": "r²SCAN", "program": "dft", "known_error": "In our tests on 74 crystals, 83 quadrupole couplings of various elements lay typically 10% from the measured ones, and within 25% four times in five, though small ones can be far off."}, "notes": ["The gradients are for atoms at rest. Vzz is the tensor's principal value of largest size. A coupling is the size of eQVzz/h, for the isotope's tabulated quadrupole moment Q (Stone, IAEA, INDC(NDS)-0833, 2021). A site's number counts its element's sites in the structure's order."], "caution": "Some of these results are doubtful; see the notes after them.", "values": {"sites": {"Y1": {"Vzz_1e21_V_per_m2": -1.54, "asymmetry": 0.12}, "Y2": {"Vzz_1e21_V_per_m2": -2.02, "asymmetry": 0.31}, "Rh": {"Vzz_1e21_V_per_m2": 12.3, "asymmetry": 0.02}, "Ge": {"Vzz_1e21_V_per_m2": -3.11, "asymmetry": 0.21, "Vzz_axis": "along a", "isotope": "73Ge", "quadrupole_coupling_size_MHz": 14.7, "highest_NQR_line_MHz": 2.45}}}, "structure": {"cell": {"a": 5.786, "b": 4.182, "c": 7.932, "beta": 111.43}, "sites": [["Y", "2e", 0.187, 0.25, 0.4131], ["Y", "2e", 0.7229, 0.25, 0.9418], ["Rh", "2e", 0.1455, 0.25, 0.7865], ["Ge", "2e", 0.6281, 0.25, 0.295]], "relaxed_in": "r²SCAN", "starting_structure": "a calculated one from the Alexandria database"}, "ground_state": {"method": "r²SCAN", "program": "dft", "energy_above_hull_meV_per_atom": 49, "magnetic_order": "none"}, "notes_on_the_results": {"notes": ["By Löwdin's projections, Ge's p orbital along the axis of Vzz holds 1.12 electrons, and the two across it 1.07 each on average. These counts move charge from anions to cations, so they compare only between sites with like neighbours, and to about 0.03 electron. In our tests an imbalance of under 0.2 electron followed the gradient poorly.", "At Y1, Y2 and Rh, a coarser mesh of k-points may change the gradient by up to a quarter, or by 0.04 × 10²¹ V/m² where it is small."]}, "run_times": {"this_property": ["r²SCAN single point with electric field gradients, 2 runs (8 atoms): 16 s (1,056 k-points) and 28 s (2,160 k-points) on 16 vCPUs (AMD EPYC).", "r²SCAN single point (8 atoms, 528 k-points): 15 s on 16 vCPUs (AMD EPYC).", "Together these used 16 vCPU-minutes."]}}